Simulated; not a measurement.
{"material": "amorphous SiO₂/largely crystalline HfO₂ with an oxide layer of 50% La and 50% U", "family": "dipole layers between amorphous silica and largely crystalline hafnia", "design": {"dopant": "U", "codopant": "La", "share": 50}, "added_cations_1e14_per_cm2": {"La": 3.63, "U": 3.63}, "method": "Learned potentials made this structure. NEP89 quenched the two films, and PET-MAD relaxed them, and then, with every mass set to 25 u, melted the middle of the stack at 5000 K, held it at 3200 K for 4.5 ps, cooled it to 1400 K in 9 ps and then to 100 K, and relaxed it. r²SCAN at 500 eV (PAW, Γ point, dipole correction) then relaxed it for up to 12 steps, towards 0.12 eV/Å. Atoms tagged 0 stayed where the potentials put them, and those tagged 2 moved as one body. The undoped stacks' and crystalline oxides' values were calculated beforehand in the DFT code, with the same PAW files. A threshold shift is the vacuum step of a blank, which is the same stack with a layer of HfO₂, less this stack's.", "check_against_measurements": "This method missed its check: for six elements, differences between mean shifts were 0.32 V off, where 0.25 was allowed and predicting no change gives 0.44. That supports a large change's direction, and not its size. The other quantities are unchecked. No measured shift was compared for U.", "limits": "There is no silicon channel, gate metal or fixed charge, and the layer was put at the interface by hand. The potentials have no explicit long-range electrostatics. PET-MAD's energies favour large dipoles more than r²SCAN's do, so it probably exaggerates differences between layers. The slab's free faces can set its gap. The melt's height is fixed by an assumed volume for each oxide, which the added thickness mostly repeats.", "note": "This is one small glass. Its step scatters from glass to glass by 0.6 to 1.2 V, depending on the layer, so only the mean of many is a prediction. A state's shares are as the DFT code divides it among the atoms, and another division would give other shares.", "zero_of_the_shifts": "The blank only adds HfO₂ to HfO₂, which should shift nothing, yet its vacuum step lies 0.26 ± 0.05 V from that of the stack with no layer, for an unknown cause. So the zero of these shifts is unsure by about that much, and those from the blank were mostly more negative than the measured ones.", "threshold_shift_of_all_cells_V": {"mean": -0.339, "standard_error": 0.064, "cells": 125, "mean_from_the_stack_with_no_layer": -0.081}, "r2SCAN": {"vacuum_step_hafnia_less_silica_eV": -1.915, "slab_gap_eV": 1.52, "highest_filled_state_shares": {"Si": 0.03, "O": 0.91, "Hf": 0.0, "La": 0.05, "U": 0.02}, "lowest_empty_state_shares": {"Si": 0.0, "O": 0.09, "Hf": 0.0, "La": 0.0, "U": 0.9}, "threshold_shift_V": 0.31, "largest_force_left_eV_per_angstrom": 0.104, "dopants": {"La": {"effective_coordination_number": 5.49, "oxygen_bond_angstrom": 2.427, "share_of_its_oxygens_on_Si": 0.5, "share_of_its_oxygens_on_Hf": 0.35}, "U": {"effective_coordination_number": 4.43, "oxygen_bond_angstrom": 2.008, "share_of_its_oxygens_on_Si": 0.29, "share_of_its_oxygens_on_Hf": 0.29}}, "Si_O_Si_bridges": 41, "oxygens_on_one_Si": 14, "O_O_bonds": 0}, "structure_from_the_learned_potentials": {"cell_angstrom": [10.5, 10.5, 30.0], "elements": "Si Si O O Si O O Si O Si Si Si O O O O Si Si O O O O Si O O O O O Si O Si O O O O O Si O Si O Si O O O O O O O O O Si O Si Si Si Si O Si O O O O O Si Si O O O O O O Si O Hf O Hf O O O O O O O O O Hf O Hf Hf O O O O O O Hf Hf O Hf Hf O O O O O O Hf Hf O Hf Hf Hf O O Hf O Hf O O Hf O Hf O O Hf Hf O Hf O O O O O O Hf O O O O Hf O Hf O O La O U O La O O O O O O O La La U O U U O O O O O O O O", "tags": "01100001000110100010110101011010010101101011100000010111000111101101010122212111112121121221121211112112222111212221222222221211222111221122111111111111111111111111111111", "positions_angstrom": [[4.136, 7.156, 6.326], [2.248, 0.653, 13.424], [8.964, 9.901, 11.103], [8.192, 3.64, 8.645], [0.783, 10.255, 5.978], [3.46, 0.611, 9.011], [5.888, 6.121, 8.545], [4.069, 6.402, 11.643], [10.328, 5.417, 7.923], [1.398, 2.364, 6.472], [1.23, 7.497, 5.898], [9.106, 5.94, 11.963], [8.572, 7.427, 11.641], [1.045, 3.868, 6.048], [2.701, 2.749, 10.166], [9.166, 0.664, 8.844], [3.33, 0.616, 7.403], [4.938, 7.411, 8.942], [8.986, 5.093, 10.609], [4.761, 0.127, 6.864], [5.087, 4.862, 15.338], [6.53, 9.48, 13.798], [5.347, 4.935, 7.523], [0.775, 1.398, 13.465], [4.253, 4.158, 8.432], [6.934, 7.251, 15.036], [7.31, 9.97, 7.08], [1.222, 6.402, 9.946], [9.439, 8.467, 10.7], [4.71, 5.647, 6.207], [8.734, 3.576, 10.148], [0.608, 2.029, 7.853], [0.932, 1.259, 5.343], [1.076, 0.633, 10.055], [3.703, 7.352, 7.885], [3.731, 5.0, 10.917], [5.804, 9.42, 7.148], [6.046, 1.105, 12.213], [6.259, 2.635, 11.76], [8.168, 1.87, 6.698], [10.482, 1.499, 9.252], [9.794, 10.191, 6.575], [8.236, 5.145, 15.915], [2.908, 0.679, 11.879], [8.165, 5.355, 13.135], [0.265, 6.257, 5.454], [1.03, 7.616, 7.527], [5.348, 8.243, 6.08], [2.071, 10.156, 6.997], [5.714, 8.797, 8.652], [7.937, 3.423, 7.071], [10.113, 2.753, 10.184], [8.584, 0.428, 7.322], [2.603, 1.126, 10.333], [3.977, 3.726, 9.978], [1.2, 6.91, 11.503], [6.418, 3.913, 6.894], [10.377, 4.962, 6.361], [2.784, 7.264, 5.47], [4.529, 7.433, 10.482], [0.474, 8.371, 11.414], [7.738, 2.888, 11.188], [0.928, 0.325, 17.147], [0.256, 6.779, 8.692], [6.754, 0.581, 13.577], [6.03, 3.544, 13.092], [2.973, 2.084, 6.774], [9.579, 7.781, 9.227], [0.846, 8.879, 5.127], [0.178, 5.981, 12.379], [8.918, 4.305, 6.116], [1.921, 4.952, 17.182], [3.604, 0.38, 24.809], [10.224, 7.377, 23.345], [6.09, 2.128, 23.045], [8.708, 5.552, 20.794], [6.088, 5.627, 23.052], [4.703, 7.367, 21.178], [7.27, 2.08, 19.16], [9.85, 2.266, 19.083], [5.171, 6.263, 12.79], [2.654, 3.734, 16.402], [0.839, 9.126, 23.053], [2.369, 5.05, 18.785], [0.836, 5.628, 23.058], [0.515, 7.568, 19.481], [9.876, 9.285, 19.306], [2.311, 2.128, 24.437], [5.941, 0.41, 19.457], [8.852, 3.876, 24.814], [8.813, 2.133, 22.849], [5.067, 5.626, 19.274], [9.953, 0.474, 21.141], [3.566, 2.135, 22.853], [7.493, 7.191, 20.672], [10.224, 3.877, 23.342], [3.286, 2.08, 20.722], [8.947, 2.357, 16.147], [0.779, 3.788, 19.574], [8.593, 2.09, 20.764], [6.089, 9.126, 23.05], [1.924, 2.131, 19.144], [9.968, 3.77, 21.226], [3.564, 9.125, 22.856], [3.602, 3.877, 24.811], [8.81, 5.626, 22.857], [2.31, 5.626, 24.442], [3.273, 9.044, 20.656], [8.286, 1.006, 13.655], [8.519, 9.239, 20.767], [2.31, 9.126, 24.44], [0.781, 0.361, 19.198], [8.853, 0.38, 24.804], [8.851, 7.377, 24.815], [7.559, 9.126, 24.438], [9.928, 7.51, 21.225], [10.227, 0.378, 23.336], [6.411, 3.876, 24.863], [3.561, 5.626, 22.855], [7.561, 2.128, 24.434], [3.601, 7.376, 24.81], [4.977, 0.378, 23.339], [6.414, 0.379, 24.863], [1.161, 3.876, 24.869], [3.46, 5.559, 20.66], [7.559, 5.626, 24.44], [9.865, 8.025, 15.024], [6.002, 3.784, 19.51], [1.164, 0.378, 24.863], [1.161, 7.379, 24.873], [6.411, 7.378, 24.866], [2.204, 7.209, 20.663], [4.676, 0.377, 21.128], [2.175, 0.285, 20.788], [4.973, 3.877, 23.338], [8.813, 9.123, 22.855], [4.715, 3.86, 21.179], [4.636, 9.06, 19.196], [0.839, 2.129, 23.05], [4.974, 7.375, 23.339], [4.665, 2.22, 19.215], [5.976, 7.522, 19.404], [6.349, 3.576, 17.367], [2.21, 3.893, 21.03], [9.821, 9.99, 13.228], [7.0, 7.205, 17.612], [5.949, 9.469, 15.884], [1.812, 9.66, 13.966], [4.628, 2.421, 16.216], [7.984, 4.873, 18.811], [1.973, 6.399, 16.533], [7.411, 3.917, 21.008], [5.548, 0.388, 17.413], [10.34, 5.644, 19.595], [0.392, 4.178, 17.392], [4.146, 9.039, 15.768], [1.671, 8.631, 16.116], [0.944, 2.154, 15.756], [8.567, 7.338, 16.334], [7.385, 0.445, 21.062], [6.464, 5.295, 14.21], [8.446, 3.595, 17.402], [10.156, 7.409, 17.57], [3.049, 1.437, 14.618], [7.806, 9.536, 16.264], [5.957, 1.081, 14.922], [7.132, 9.264, 19.263], [5.268, 2.936, 10.529], [1.893, 9.049, 18.954], [2.637, 6.947, 12.203]]}, "structure_after_r2SCAN": {"cell_angstrom": [10.5, 10.5, 30.0], "elements": "Si Si O O Si O O Si O Si Si Si O O O O Si Si O O O O Si O O O O O Si O Si O O O O O Si O Si O Si O O O O O O O O O Si O Si Si Si Si O Si O O O O O Si Si O O O O O O Si O Hf O Hf O O O O O O O O O Hf O Hf Hf O O O O O O Hf Hf O Hf Hf O O O O O O Hf Hf O Hf Hf Hf O O Hf O Hf O O Hf O Hf O O Hf Hf O Hf O O O O O O Hf O O O O Hf O Hf O O La O U O La O O O O O O O La La U O U U O O O O O O O O", "tags": "01100001000110100010110101011010010101101011100000010111000111101101010122212111112121121221121211112112222111212221222222221211222111221122111111111111111111111111111111", "positions_angstrom": [[4.136, 7.156, 6.326], [2.241, 0.627, 13.374], [8.923, 9.859, 11.078], [8.192, 3.64, 8.645], [0.783, 10.255, 5.978], [3.46, 0.611, 9.011], [5.888, 6.121, 8.545], [4.07, 6.394, 11.632], [10.328, 5.417, 7.923], [1.398, 2.364, 6.472], [1.23, 7.497, 5.898], [9.118, 5.903, 11.959], [8.572, 7.387, 11.661], [1.045, 3.868, 6.048], [2.719, 2.743, 10.187], [9.166, 0.664, 8.844], [3.33, 0.616, 7.403], [4.938, 7.411, 8.942], [8.988, 5.073, 10.604], [4.761, 0.127, 6.864], [5.088, 4.854, 15.285], [6.431, 9.472, 13.725], [5.347, 4.935, 7.523], [0.777, 1.395, 13.387], [4.253, 4.158, 8.432], [6.981, 7.24, 14.925], [7.31, 9.97, 7.08], [1.227, 6.395, 9.944], [9.413, 8.426, 10.696], [4.71, 5.647, 6.207], [8.75, 3.558, 10.134], [0.608, 2.029, 7.853], [0.932, 1.259, 5.343], [1.08, 0.628, 10.052], [3.703, 7.352, 7.885], [3.774, 4.973, 10.941], [5.804, 9.42, 7.148], [5.984, 1.115, 12.164], [6.264, 2.627, 11.692], [8.168, 1.87, 6.698], [10.488, 1.491, 9.242], [9.794, 10.191, 6.575], [8.208, 5.151, 15.871], [2.931, 0.66, 11.862], [8.2, 5.282, 13.13], [0.265, 6.257, 5.454], [1.03, 7.616, 7.527], [5.348, 8.243, 6.08], [2.071, 10.156, 6.997], [5.714, 8.797, 8.652], [7.937, 3.423, 7.071], [10.134, 2.751, 10.177], [8.584, 0.428, 7.322], [2.608, 1.12, 10.322], [3.99, 3.718, 9.966], [1.194, 6.892, 11.499], [6.418, 3.913, 6.894], [10.377, 4.962, 6.361], [2.784, 7.264, 5.47], [4.53, 7.428, 10.484], [0.449, 8.346, 11.412], [7.762, 2.847, 11.172], [0.896, 0.341, 17.033], [0.256, 6.779, 8.692], [6.689, 0.572, 13.511], [6.003, 3.572, 13.004], [2.973, 2.084, 6.774], [9.559, 7.748, 9.229], [0.846, 8.879, 5.127], [0.189, 5.951, 12.385], [8.918, 4.305, 6.116], [1.886, 4.954, 17.066], [3.556, 0.372, 24.703], [10.176, 7.37, 23.239], [6.042, 2.121, 22.939], [8.665, 5.535, 20.694], [6.04, 5.62, 22.946], [4.672, 7.357, 21.073], [7.231, 2.078, 19.064], [9.795, 2.309, 18.959], [5.183, 6.288, 12.787], [2.632, 3.709, 16.336], [0.791, 9.118, 22.947], [2.314, 5.099, 18.671], [0.788, 5.621, 22.952], [0.487, 7.554, 19.387], [9.849, 9.27, 19.201], [2.263, 2.121, 24.331], [5.915, 0.397, 19.383], [8.804, 3.869, 24.708], [8.765, 2.126, 22.744], [5.045, 5.614, 19.169], [9.918, 0.476, 21.02], [3.518, 2.128, 22.747], [7.461, 7.171, 20.573], [10.176, 3.87, 23.236], [3.245, 2.078, 20.613], [8.9, 2.366, 16.045], [0.742, 3.802, 19.472], [8.562, 2.083, 20.662], [6.041, 9.119, 22.944], [1.874, 2.133, 19.056], [9.934, 3.768, 21.118], [3.516, 9.118, 22.75], [3.554, 3.87, 24.706], [8.762, 5.619, 22.751], [2.262, 5.619, 24.336], [3.238, 9.037, 20.553], [8.217, 0.997, 13.592], [8.496, 9.232, 20.665], [2.262, 9.119, 24.334], [0.757, 0.342, 19.078], [8.805, 0.373, 24.698], [8.803, 7.37, 24.709], [7.511, 9.119, 24.332], [9.893, 7.504, 21.118], [10.179, 0.371, 23.231], [6.363, 3.869, 24.757], [3.513, 5.619, 22.749], [7.513, 2.121, 24.328], [3.553, 7.369, 24.704], [4.929, 0.371, 23.233], [6.366, 0.372, 24.757], [1.113, 3.869, 24.763], [3.425, 5.559, 20.553], [7.511, 5.619, 24.334], [9.851, 8.029, 14.943], [5.966, 3.779, 19.428], [1.116, 0.371, 24.757], [1.113, 7.372, 24.767], [6.363, 7.371, 24.76], [2.171, 7.202, 20.565], [4.634, 0.376, 21.026], [2.145, 0.275, 20.669], [4.925, 3.87, 23.232], [8.765, 9.116, 22.749], [4.672, 3.847, 21.068], [4.605, 9.044, 19.104], [0.791, 2.122, 22.944], [4.926, 7.368, 23.233], [4.626, 2.209, 19.098], [5.946, 7.512, 19.32], [6.335, 3.543, 17.262], [2.176, 3.906, 20.916], [9.788, 10.006, 13.18], [6.955, 7.284, 17.496], [5.943, 9.425, 15.811], [1.777, 9.639, 13.887], [4.572, 2.359, 16.211], [7.929, 4.857, 18.734], [1.97, 6.365, 16.355], [7.366, 3.902, 20.926], [5.536, 0.322, 17.337], [10.279, 5.643, 19.478], [0.358, 4.201, 17.271], [4.13, 8.991, 15.699], [1.69, 8.623, 16.024], [0.9, 2.182, 15.633], [8.569, 7.345, 16.252], [7.351, 0.442, 20.967], [6.454, 5.276, 14.144], [8.415, 3.579, 17.33], [10.184, 7.419, 17.454], [3.018, 1.387, 14.597], [7.823, 9.52, 16.146], [5.922, 1.047, 14.884], [7.097, 9.253, 19.194], [5.312, 2.937, 10.445], [1.865, 9.038, 18.844], [2.635, 6.922, 12.194]]}, "run_times": ["melt and quench of 2 cells with the learned potential PET-MAD, 64 runs (170 atoms): 2,102 to 7,234 s each on 4 vCPUs (AMD EPYC, Intel Xeon).", "r²SCAN relaxation, 128 runs (170 atoms): 391 to 4,549 s each on 16 vCPUs (AMD EPYC, Intel Xeon).", "HSE06 single point, 4 runs (170 atoms): 601 to 2,364 s each on 16 vCPUs (AMD EPYC, Intel Xeon)."]}